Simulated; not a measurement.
{"material": "Sr₀.₅Ca₀.₅Zr₀.₅Ti₀.₅O₃/CaZrO₃ on Sr₀.₅Ca₀.₅Zr₀.₅Ti₀.₅O₃(001)", "family": "junctions of perovskite oxides", "design": {"substrate": "Sr0.5Ca0.5Zr0.5Ti0.5O3", "face": "001", "first": "Sr0.5Ca0.5Zr0.5Ti0.5O3", "second": "CaZrO3"}, "junction": "Sr₀.₅Ca₀.₅Zr₀.₅Ti₀.₅O₃/CaZrO₃ on Sr₀.₅Ca₀.₅Zr₀.₅Ti₀.₅O₃(001)", "structure": "perovskite", "substrate": "Sr₀.₅Ca₀.₅Zr₀.₅Ti₀.₅O₃", "face": "(001)", "method": {"program": "dft", "version": "0.2.0 for most permittivities and relaxations of superlattices", "settings": "PAW at 520 eV. Each layer is relaxed in r²SCAN as a strained bulk crystal. Its band edges are those of a dielectric-dependent hybrid, which is PBE0 with its share of exact exchange set once to the inverse of the layer's electronic permittivity in r²SCAN. r²SCAN adds the shifts from a finer k-mesh and from spin–orbit coupling. The potentials at the atoms of an r²SCAN superlattice line up the two layers, whose middles are held while the interfaces relax, and the barriers are the mean of its two interfaces'."}, "check_against_measurements": {"summary": "The barrier for holes was compared with five measured junctions (Schafranek et al., 2011; Treske et al., 2015; Baniecki et al., 2017; Kim et al., 2019; Hoffmann et al., 2026), which are too few for a verdict. Two of the five are photoemission values that their authors think 0.3 and 0.4 eV too small, and two more junctions were left out since laboratories disagree. Its mean error was 0.58 eV in a value, more than the measured values' mean size of 0.34 eV, and 0.43 eV in a change between two junctions, which beats predicting no change (0.73 eV) only through one of the five. Two barriers calculated as 1.1 eV were measured as 0.16 and 0.30 eV, and one calculated as −0.54 eV as 0.15 eV. HSE06, which hadn't been chosen beforehand, did better on the same five, with 0.37 eV in a value and 0.16 eV in a change. The barrier for electrons did worse than predicting no change, with a mean error of 1.2 eV on six junctions, whose values were derived from valence offsets and gaps, or from tunnelling fits that their authors call underestimates (Kim et al., 2017 and 2019; Cho et al., 2021). Alloys and the gaps are unchecked.", "properties": {"barrier for holes": {"bar": "missed, with too few cases, an error in a change of 0.43 eV, against a bar of 0.35 and 0.73 for predicting no change, and an error in a value of 0.58 eV, against a bar of 0.17", "least_change_taken_as_resolved": "0.75 eV"}}, "failed": {"barrier for electrons": "an error in a change of 0.83 eV, against a bar of 0.13 and 0.27 for predicting no change"}}, "warnings": "An alloy is one small ordered cell, the interfaces are undoped, and the atoms don't vibrate. Whether a layer could be grown, or would relax its strain, separate or take another structure, is untested. Each bulk layer keeps a centre of inversion, so a ferroelectric is calculated unpolarised. The superlattice's free planes can polarise. In five junctions with a titanate, barring their moves in the plane changed the r²SCAN line-up by up to 0.05 eV. Relaxed in the DFT code's r²SCAN, eleven alloys' lattice constants lay from 0.1% below to 0.8% above the interpolated ones, so an alloy's strains can be out by that much. Two B cations in equal amounts are in rock-salt order, whose gap may be far from a random alloy's. The layers share an AO plane at one interface and a BO₂ plane at the other, and the barriers are the mean of the two. Those planes leave no charge even where the cations' valences differ, so any electron gas is left out.", "definitions": "The barrier for electrons is the second layer's conduction edge less the first's, and that for holes is the first's valence edge less the second's. Of the four methods, the last is the result, and the only one that the check against measurements speaks of. The substrate only sets the lattice in the plane. Strain is positive under tension, against a lattice that in an alloy is interpolated linearly between calculated ones.", "barriers_from_the_first_layer_into_the_second_eV": {"r²SCAN": {"electrons": 1.22, "holes": 0.081}, "HSE06": {"electrons": 1.147, "holes": 0.112}, "dielectric-dependent hybrid": {"electrons": 1.255, "holes": 0.265}, "that hybrid with spin–orbit coupling": {"electrons": 1.256, "holes": 0.252}}, "calculated_alignment": "straddling (type I)", "layers": [{"material": "Sr₀.₅Ca₀.₅Zr₀.₅Ti₀.₅O₃", "is_an_ordered_model_of_an_alloy": true, "strains_along_the_cell_vectors_in_the_plane_percent": [0.0, 0.0], "principal_strains_in_the_plane_percent": [0.0, 0.0], "strain_along_the_growth_percent": 0.35, "mean_bonds_A": {"Zr–O": 2.089, "Ti–O": 1.97}, "mean_B_O_B_angles_degrees": {"in the plane": 155.5, "across the plane": 156.1}, "electronic_permittivity_r2scan": 4.86, "share_of_exact_exchange": 0.206, "orbitals_of_the_edges_r2scan": {"valence": {"O 2p": 0.989}, "conduction": {"O 2p": 0.034, "Zr 4d": 0.273, "Ti 3d": 0.691}}, "gap_eV": {"r²SCAN": 3.239, "HSE06": 4.358, "dielectric-dependent hybrid": 4.695, "that hybrid with spin–orbit coupling": 4.692}, "structure_before_relaxing_A": {"symbols": ["O", "O", "O", "O", "O", "O", "O", "O", "O", "O", "O", "O", "Zr", "Ti", "Ti", "Zr", "Sr", "Ca", "Sr", "Ca"], "cell": [[5.602, 0.0, 0.0], [0.0, 5.602, 0.0], [0.0, 0.0, 7.923]], "positions": [[1.26045, 1.54055, -0.198061], [4.06145, 1.26045, 0.198061], [1.54055, 4.34155, -0.198061], [4.34155, 4.06145, 0.198061], [0.28012, 0.0, 1.98075], [2.52088, 2.801, 1.98075], [1.26045, 1.54055, 4.159561], [4.06145, 1.26045, 3.763439], [1.54055, 4.34155, 4.159561], [4.34155, 4.06145, 3.763439], [-0.28012, 0.0, 5.94225], [3.08112, 2.801, 5.94225], [0.0, 0.0, 0.0], [2.801, 2.801, 0.0], [0.0, 0.0, 3.9615], [2.801, 2.801, 3.9615], [2.801, 0.0, 1.98075], [0.0, 2.801, 1.98075], [2.801, 0.0, 5.94225], [0.0, 2.801, 5.94225]]}, "structure_after_relaxing_A": {"symbols": ["O", "O", "O", "O", "O", "O", "O", "O", "O", "O", "O", "O", "Zr", "Ti", "Ti", "Zr", "Sr", "Ca", "Sr", "Ca"], "cell": [[5.602, 0.0, 0.0], [0.0, 5.602, 0.0], [-0.01383, 0.014821, 7.950343]], "positions": [[1.201267, 1.68636, 7.574573], [3.938509, 1.226792, 0.193363], [1.649661, 4.390029, 7.75698], [4.386903, 3.930461, 0.37577], [0.331026, 0.235551, 2.048357], [2.365113, 2.761641, 1.927721], [1.112422, 1.60621, 4.344339], [4.024109, 1.147546, 3.788064], [1.564061, 4.469275, 4.162279], [4.475748, 4.010611, 3.606004], [5.257144, -0.22073, 5.901986], [3.223057, 2.855179, 6.022622], [-0.0, -0.0, -0.0], [2.801, 2.801, -0.0], [-0.006915, 0.00741, 3.975171], [2.794085, 2.80841, 3.975171], [2.83042, -0.141507, 1.984685], [-0.011405, 2.629741, 1.998369], [2.75775, 0.156328, 5.965658], [-0.002425, 2.98708, 5.951973]]}}, {"material": "CaZrO₃", "is_an_ordered_model_of_an_alloy": false, "strains_along_the_cell_vectors_in_the_plane_percent": [-1.22, -1.22], "principal_strains_in_the_plane_percent": [-1.22, -1.22], "strain_along_the_growth_percent": 0.77, "mean_bonds_A": {"Zr–O": 2.091}, "mean_B_O_B_angles_degrees": {"in the plane": 144.8, "across the plane": 145.4}, "electronic_permittivity_r2scan": 4.27, "share_of_exact_exchange": 0.234, "orbitals_of_the_edges_r2scan": {"valence": {"O 2p": 0.988, "Zr 4p": 0.01}, "conduction": {"O 2p": 0.034, "Zr 4d": 0.965}}, "gap_eV": {"r²SCAN": 4.54, "HSE06": 5.617, "dielectric-dependent hybrid": 6.215, "that hybrid with spin–orbit coupling": 6.2}, "structure_before_relaxing_A": {"symbols": ["O", "O", "O", "O", "O", "O", "O", "O", "O", "O", "O", "O", "Zr", "Zr", "Zr", "Zr", "Ca", "Ca", "Ca", "Ca"], "cell": [[5.602, 0.0, 0.0], [0.0, 5.602, 0.0], [0.0, 0.0, 8.079124]], "positions": [[1.26045, 1.54055, -0.201978], [4.06145, 1.26045, 0.201978], [1.54055, 4.34155, -0.201978], [4.34155, 4.06145, 0.201978], [0.2801, 0.0, 2.019781], [2.5209, 2.801, 2.019781], [1.26045, 1.54055, 4.24154], [4.06145, 1.26045, 3.837584], [1.54055, 4.34155, 4.24154], [4.34155, 4.06145, 3.837584], [-0.2801, 0.0, 6.059343], [3.0811, 2.801, 6.059343], [0.0, 0.0, 0.0], [2.801, 2.801, 0.0], [0.0, 0.0, 4.039562], [2.801, 2.801, 4.039562], [2.801, 0.0, 2.019781], [0.0, 2.801, 2.019781], [2.801, 0.0, 6.059343], [0.0, 2.801, 6.059343]]}, "structure_after_relaxing_A": {"symbols": ["O", "O", "O", "O", "O", "O", "O", "O", "O", "O", "O", "O", "Zr", "Zr", "Zr", "Zr", "Ca", "Ca", "Ca", "Ca"], "cell": [[5.602, 0.0, 0.0], [0.0, 5.602, 0.0], [0.0, 0.0, 8.081543]], "positions": [[1.096934, 1.70134, 7.621825], [3.897934, 1.09966, 0.459718], [1.704066, 4.50234, 7.621825], [4.505066, 3.90066, 0.459718], [0.589002, 0.221964, 2.020386], [2.211998, 3.022964, 2.020386], [1.096934, 1.70134, 4.500489], [3.897934, 1.09966, 3.581054], [1.704066, 4.50234, 4.500489], [4.505066, 3.90066, 3.581054], [5.012998, -0.221964, 6.061157], [3.390002, 2.579036, 6.061157], [0.0, 0.0, -0.0], [2.801, 2.801, -0.0], [0.0, 0.0, 4.040771], [2.801, 2.801, 4.040771], [2.862859, -0.263191, 2.020386], [-0.061859, 2.537809, 2.020386], [2.739141, 0.263191, 6.061157], [0.061859, 3.064191, 6.061157]]}}], "superlattice": {"thicknesses_A": {"CaZrO₃": 22.2, "Sr₀.₅Ca₀.₅Zr₀.₅Ti₀.₅O₃": 25.8}, "atoms_held": [1, 3, 6, 8, 11, 14, 17, 20, 23, 26, 29, 31, 34, 36, 39, 42, 45, 48, 51, 53, 56, 59, 63, 66, 70, 73, 76, 79, 82, 85, 89, 92, 95, 98, 102, 105, 108, 111, 115, 118], "structure_before_relaxing_A": {"symbols": ["O", "O", "O", "O", "O", "O", "O", "O", "O", "O", "O", "O", "O", "O", "O", "O", "O", "O", "O", "O", "O", "O", "O", "O", "O", "O", "O", "O", "O", "O", "O", "O", "O", "Zr", "Zr", "Zr", "Zr", "Zr", "Zr", "Zr", "Zr", "Zr", "Zr", "Zr", "Ca", "Ca", "Ca", "Ca", "Ca", "Ca", "Ca", "Ca", "Ca", "Ca", "Ca", "O", "O", "O", "O", "O", "O", "O", "O", "O", "O", "O", "O", "O", "O", "O", "O", "O", "O", "O", "O", "O", "O", "O", "O", "O", "O", "O", "O", "O", "O", "O", "O", "O", "O", "O", "O", "O", "O", "O", "Zr", "Zr", "Zr", "Ti", "Ti", "Ti", "Ti", "Ti", "Ti", "Ti", "Zr", "Zr", "Zr", "Sr", "Sr", "Sr", "Ca", "Ca", "Ca", "Sr", "Sr", "Sr", "Sr", "Ca", "Ca", "Ca"], "cell": [[5.602, 0.0, 0.0], [0.0, 5.602, 0.0], [-0.044948, 0.048168, 48.062858]], "positions": [[1.051987, 1.749508, 47.60314], [1.096934, 1.70134, 7.621825], [1.096934, 1.70134, 15.703368], [3.897934, 1.09966, 8.541261], [3.897934, 1.09966, 16.622804], [1.659119, 4.550508, 47.60314], [1.704066, 4.50234, 7.621825], [1.704066, 4.50234, 15.703368], [4.505066, 3.90066, 8.541261], [4.505066, 3.90066, 16.622804], [0.589002, 0.221964, 2.020386], [0.589002, 0.221964, 10.101929], [0.589002, 0.221964, 18.183472], [2.211998, 3.022964, 2.020386], [2.211998, 3.022964, 10.101929], [2.211998, 3.022964, 18.183472], [1.096934, 1.70134, 4.500489], [1.096934, 1.70134, 12.582032], [1.096934, 1.70134, 20.663575], [3.897934, 1.09966, 3.581054], [3.897934, 1.09966, 11.662597], [3.897934, 1.09966, 19.74414], [1.704066, 4.50234, 4.500489], [1.704066, 4.50234, 12.582032], [1.704066, 4.50234, 20.663575], [4.505066, 3.90066, 3.581054], [4.505066, 3.90066, 11.662597], [4.505066, 3.90066, 19.74414], [5.012998, 5.380036, 6.061157], [5.012998, 5.380036, 14.1427], [3.390002, 2.579036, 6.061157], [3.390002, 2.579036, 14.1427], [3.390002, 2.579036, 22.224243], [0.0, 0.0, 0.0], [0.0, 5.602, 8.081543], [0.0, 5.602, 16.163086], [2.801, 2.801, 8.081543], [2.801, 2.801, 16.163086], [0.0, 5.602, 4.040771], [0.0, 5.602, 12.122314], [0.0, 5.602, 20.203857], [2.801, 2.801, 4.040771], [2.801, 2.801, 12.122314], [2.801, 2.801, 20.203857], [2.862859, 5.338809, 2.020386], [2.862859, 5.338809, 10.101929], [2.862859, 5.338809, 18.183472], [5.540141, 2.537809, 2.020386], [5.540141, 2.537809, 10.101929], [5.540141, 2.537809, 18.183472], [2.739141, 0.263191, 6.061157], [2.739141, 0.263191, 14.1427], [0.061859, 3.064191, 6.061157], [0.061859, 3.064191, 14.1427], [0.061859, 3.064191, 22.224243], [1.21164, 1.675244, 23.836059], [1.19781, 1.690065, 31.786402], [1.18398, 1.704886, 39.736745], [3.935052, 1.230497, 24.405192], [3.921222, 1.245318, 32.355535], [3.907392, 1.260139, 40.305878], [3.938509, 1.226792, 0.193363], [1.660034, 4.378913, 24.018466], [1.646204, 4.393734, 31.968809], [1.632374, 4.408555, 39.919152], [4.383446, 3.934166, 24.587599], [4.369616, 3.948987, 32.537942], [4.355786, 3.963808, 40.488285], [4.386903, 3.930461, 0.37577], [0.327568, 0.239256, 26.260186], [0.313738, 0.254077, 34.210529], [0.299908, 0.268898, 42.160872], [2.361656, 2.765346, 26.13955], [2.347826, 2.780167, 34.089893], [2.333996, 2.794988, 42.040236], [1.108965, 1.609915, 28.556168], [1.095135, 1.624736, 36.506511], [1.081305, 1.639557, 44.456854], [4.020652, 1.151251, 27.999893], [4.006822, 1.166072, 35.950236], [3.992992, 1.180893, 43.900579], [1.560604, 4.47298, 28.374108], [1.546774, 4.487801, 36.324451], [1.532944, 4.502622, 44.274794], [4.472291, 4.014316, 27.817833], [4.45846, 4.029137, 35.768176], [4.444631, 4.043958, 43.718519], [5.267516, 5.370154, 22.163472], [5.253687, 5.384975, 30.113815], [5.239857, 5.399796, 38.064158], [5.226027, 5.414617, 46.014501], [3.219599, 2.858884, 30.234451], [3.205769, 2.873705, 38.184794], [3.19194, 2.888526, 46.135137], [-0.003458, 5.605705, 24.211829], [-0.017288, 5.620526, 32.162172], [-0.031118, 5.635347, 40.112515], [2.797542, 2.804705, 24.211829], [2.783713, 2.819526, 32.162172], [2.769882, 2.834347, 40.112515], [2.801, 2.801, 0.0], [-0.010372, 5.613115, 28.187], [-0.024202, 5.627936, 36.137343], [-0.038032, 5.642757, 44.087686], [2.790628, 2.812115, 28.187], [2.776798, 2.826936, 36.137343], [2.762968, 2.841757, 44.087686], [2.826962, 5.464198, 26.196514], [2.813132, 5.479019, 34.146857], [2.799302, 5.49384, 42.0972], [-0.014863, 2.633446, 26.210198], [-0.028693, 2.648267, 34.160541], [5.559478, 2.663088, 42.110884], [2.768123, 0.145212, 22.227144], [2.754293, 0.160033, 30.177487], [2.740463, 0.174854, 38.12783], [2.726633, 0.189675, 46.078173], [-0.005883, 2.990785, 30.163802], [-0.019713, 3.005606, 38.114145], [-0.033543, 3.020427, 46.064488]]}, "structure_after_relaxing_A": {"symbols": ["O", "O", "O", "O", "O", "O", "O", "O", "O", "O", "O", "O", "O", "O", "O", "O", "O", "O", "O", "O", "O", "O", "O", "O", "O", "O", "O", "O", "O", "O", "O", "O", "O", "Zr", "Zr", "Zr", "Zr", "Zr", "Zr", "Zr", "Zr", "Zr", "Zr", "Zr", "Ca", "Ca", "Ca", "Ca", "Ca", "Ca", "Ca", "Ca", "Ca", "Ca", "Ca", "O", "O", "O", "O", "O", "O", "O", "O", "O", "O", "O", "O", "O", "O", "O", "O", "O", "O", "O", "O", "O", "O", "O", "O", "O", "O", "O", "O", "O", "O", "O", "O", "O", "O", "O", "O", "O", "O", "O", "Zr", "Zr", "Zr", "Ti", "Ti", "Ti", "Ti", "Ti", "Ti", "Ti", "Zr", "Zr", "Zr", "Sr", "Sr", "Sr", "Ca", "Ca", "Ca", "Sr", "Sr", "Sr", "Sr", "Ca", "Ca", "Ca"], "cell": [[5.602, 0.0, 0.0], [0.0, 5.602, 0.0], [-0.044948, 0.048168, 48.062858]], "positions": [[1.122508, 1.775122, 47.709949], [1.096934, 1.70134, 7.621825], [1.102449, 1.696414, 15.679956], [3.897934, 1.09966, 8.541261], [3.895311, 1.099217, 16.62744], [1.594906, 4.445788, 47.826889], [1.704066, 4.50234, 7.621825], [1.697558, 4.49799, 15.703252], [4.505066, 3.90066, 8.541261], [4.504115, 3.904206, 16.622138], [0.538968, 0.235758, 2.021597], [0.589002, 0.221964, 10.101929], [0.588368, 0.258076, 18.162282], [2.269999, 2.951893, 1.959334], [2.211998, 3.022964, 10.101929], [2.21404, 2.993383, 18.172244], [1.101815, 1.675322, 4.501916], [1.096934, 1.70134, 12.582032], [1.048807, 1.763232, 20.668738], [3.845915, 1.043778, 3.581873], [3.897934, 1.09966, 11.662597], [3.90107, 1.121672, 19.796191], [1.681961, 4.471211, 4.457394], [1.704066, 4.50234, 12.582032], [1.756261, 4.565718, 20.461341], [4.520397, 3.863418, 3.558298], [4.505066, 3.90066, 11.662597], [4.482839, 3.93344, 19.738739], [5.005934, 5.372501, 6.056429], [5.012998, 5.380036, 14.1427], [3.387207, 2.577295, 6.045336], [3.390002, 2.579036, 14.1427], [3.27302, 2.781786, 22.284281], [-0.008116, 0.003882, 0.036296], [0.0, 5.602, 8.081543], [-0.004363, 5.610329, 16.151485], [2.801, 2.801, 8.081543], [2.800487, 2.800145, 16.157965], [-0.02776, 5.606279, 4.042329], [0.0, 5.602, 12.122314], [0.025875, 5.599234, 20.156231], [2.810118, 2.786088, 4.022602], [2.801, 2.801, 12.122314], [2.770503, 2.80555, 20.189586], [2.826015, 5.335491, 1.94017], [2.862859, 5.338809, 10.101929], [2.859236, 5.334785, 18.208461], [5.539804, 2.59404, 1.910676], [5.540141, 2.537809, 10.101929], [5.52921, 2.557022, 18.190637], [2.721998, 0.255396, 6.028577], [2.739141, 0.263191, 14.1427], [0.067977, 3.059167, 6.045159], [0.061859, 3.064191, 14.1427], [0.013037, 2.98559, 22.354126], [1.24291, 1.650895, 23.880243], [1.19781, 1.690065, 31.786402], [1.184224, 1.70928, 39.749728], [3.967678, 1.237563, 24.461378], [3.921222, 1.245318, 32.355535], [3.906783, 1.262856, 40.316876], [3.892204, 1.230227, 0.370598], [1.669159, 4.360133, 24.002184], [1.646204, 4.393734, 31.968809], [1.63447, 4.412933, 39.923294], [4.401821, 3.91922, 24.609137], [4.369616, 3.948987, 32.537942], [4.358203, 3.966688, 40.496637], [4.339234, 3.984159, 0.408509], [0.349658, 0.216788, 26.286116], [0.313738, 0.254077, 34.210529], [0.303443, 0.264525, 42.174287], [2.36198, 2.784818, 26.152674], [2.347826, 2.780167, 34.089893], [2.338666, 2.816356, 42.059263], [1.112656, 1.608552, 28.563936], [1.095135, 1.624736, 36.506511], [1.083704, 1.64879, 44.462879], [4.031153, 1.154125, 27.997871], [4.006822, 1.166072, 35.950236], [3.994847, 1.190305, 43.895656], [1.563455, 4.468435, 28.401428], [1.546774, 4.487801, 36.324451], [1.527547, 4.504997, 44.32751], [4.475133, 4.013668, 27.834386], [4.45846, 4.029137, 35.768176], [4.450817, 4.049106, 43.756441], [5.225936, 5.35729, 22.220095], [5.249128, 5.385138, 30.120811], [5.239857, 5.399796, 38.064158], [5.204954, 5.47042, 46.03869], [3.225754, 2.852235, 30.2406], [3.205769, 2.873705, 38.184794], [3.208551, 2.842645, 46.174498], [0.006327, 5.605681, 24.243274], [-0.017288, 5.620526, 32.162172], [-0.030601, 5.636857, 40.120342], [2.821005, 2.811313, 24.214971], [2.783713, 2.819526, 32.162172], [2.769434, 2.837339, 40.124467], [2.748169, 2.798582, 0.063136], [-0.006237, 5.602615, 28.202133], [-0.024202, 5.627936, 36.137343], [-0.036595, 5.671467, 44.110704], [2.790869, 2.807968, 28.194598], [2.776798, 2.826936, 36.137343], [2.774896, 2.857054, 44.120046], [2.833328, 5.456652, 26.21687], [2.813132, 5.479019, 34.146857], [2.800032, 5.496399, 42.109859], [-0.013408, 2.612952, 26.249328], [-0.028693, 2.648267, 34.160541], [5.562064, 2.670036, 42.125715], [2.778322, 0.194712, 22.273205], [2.758125, 0.162187, 30.18701], [2.740463, 0.174854, 38.12783], [2.72502, 0.216951, 46.107697], [-0.002839, 2.990115, 30.172342], [-0.019713, 3.005606, 38.114145], [-0.021265, 3.069669, 46.048835]]}}, "run_times": ["r²SCAN relaxation of a strained layer in the DFT code, 4 runs (20 atoms): 35 to 193 s each on 16 vCPUs (AMD EPYC, Intel Xeon).", "r²SCAN bands and permittivity of a strained layer in the DFT code, 2 runs (20 atoms): 79 to 100 s each on 16 vCPUs (AMD EPYC, Intel Xeon).", "r²SCAN, HSE06, dielectric-dependent hybrid and spin–orbit levels of a strained layer in the DFT code, 2 runs (20 atoms): 140 to 146 s each on 16 vCPUs (AMD EPYC, Intel Xeon).", "r²SCAN relaxation of the superlattice (120 atoms): 273 s on 16 vCPUs (Intel Xeon)."]}